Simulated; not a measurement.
{"formula": "LaAg(SeO4)2", "space_group": "P-3m1", "property": "spin–orbit splittings at the band edges", "method": {"name": "r²SCAN with spin–orbit coupling", "program": "dft", "known_error": "In our tests on 11 semiconductors with no atom heavier than tellurium, r²SCAN's split-off energies were typically 5% under the measured ones (in Carrier and Wei, arXiv:cond-mat/0403409), while its gaps are usually too narrow, and its spin splittings have had only one test against measurement (Sakano et al., arXiv:1205.3005)."}, "notes": ["The bands, and so the gap, were made self-consistent with spin–orbit coupling, with no atom moved.", "The crystal has an inversion, which with time reversal keeps every level twofold, so no band's spins are split.", "The remaining notes are on the crystal's structure and ground state.", "r²SCAN puts Cu's and Ag's filled d levels too high, so such a compound's gap is typically 0.8 to 1.5 eV too narrow, and can close."], "caution": "The crystal's structure or ground state is in some doubt; see the notes after the results.", "values": {"r²SCAN_gap_without_the_coupling_eV": 3.26, "r²SCAN_gap_with_the_coupling_eV": 3.19, "valence_top_at": "Γ", "conduction_bottom_at": "Γ", "valence_spin_splitting_meV": 0, "valence_spin_splitting_coefficient_α_eV_Å": 0, "conduction_spin_splitting_meV": 0, "conduction_spin_splitting_coefficient_α_eV_Å": 0}, "structure": {"cell": {"a": 5.761, "c": 6.978}, "sites": [["Ag", "1a", 0, 0, 0], ["La", "1b", 0, 0, 0.5], ["Se", "2d", "1/3", "2/3", 0.1852], ["O", "2d", "1/3", "2/3", 0.9552], ["O", "6i", 0.1791, 0.8209, 0.2741]], "relaxed_in": "r²SCAN", "starting_structure": "a calculated one from the Alexandria database"}, "ground_state": {"method": "r²SCAN", "program": "dft", "energy_above_hull_meV_per_atom": 71, "magnetic_order": "none"}, "notes_on_the_results": {"notes": ["Without the coupling, neither edge is a threefold level that lies clear of the other bands, so no split-off energy is given.", "The remaining notes are on the crystal's structure and ground state.", "The crystal lies 71 meV per atom above another structure of this formula, one built by analogy with a form of NaPrSe₂O₈, in space group P-1."]}, "run_times": {"this_property": ["r²SCAN+SOC single point with band energies (12 atoms, 4×4×4 k-mesh, with a search for the band edges over many further k-points): 9 s on 16 vCPUs (AMD EPYC)."]}}